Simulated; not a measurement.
{"formula": "Sc4Ta2C3S3", "space_group": "C2/c", "property": "electric field gradients and quadrupole couplings", "method": {"name": "r²SCAN", "program": "dft", "known_error": "In our tests on 74 crystals, 83 quadrupole couplings of various elements lay typically 10% from the measured ones, and within 25% four times in five, though small ones can be far off."}, "notes": ["The gradients are for atoms at rest. Vzz is the tensor's principal value of largest size. A coupling is the size of eQVzz/h, for the isotope's tabulated quadrupole moment Q (Stone, IAEA, INDC(NDS)-0833, 2021). A site's number counts its element's sites in the structure's order.", "Spin–orbit coupling is left out, which can move the gradients at and beside Ta. In our tests it moved some heavy elements' by next to nothing, and Bi's in Bi₂Se₃ by over half."], "caution": "Some of these results are doubtful; see the notes after them.", "structure": {"cell": {"a": 10.067, "b": 5.832, "c": 12.268, "beta": 105.96}, "sites": [["Sc", "8f", 0.1182, 0.0749, 0.1047], ["Sc", "8f", 0.2108, 0.0886, 0.3951], ["Ta", "8f", 0.0565, 0.413, 0.9085], ["C", "4c", 0.25, 0.25, 0], ["C", "8f", 0.0791, 0.2628, 0.4998], ["S", "4e", 0, 0.903, 0.25], ["S", "8f", 0.1606, 0.4233, 0.2496]], "relaxed_in": "r²SCAN", "starting_structure": "a calculated one from the Open Quantum Materials Database"}, "values": {"sites": {"Sc1": {"Vzz_1e21_V_per_m2": 0.97, "asymmetry": 0.6, "Vzz_axis": "towards a neighbouring C", "isotope": "45Sc", "quadrupole_coupling_size_MHz": 5.18, "highest_NQR_line_MHz": 1.07}, "Sc2": {"Vzz_1e21_V_per_m2": 0.7, "asymmetry": 0.92, "Vzz_axis": "towards a neighbouring C", "isotope": "45Sc", "quadrupole_coupling_size_MHz": 3.72, "highest_NQR_line_MHz": 0.726}, "Ta": {"Vzz_1e21_V_per_m2": 14.4, "asymmetry": 0.29, "isotope": "181Ta", "quadrupole_coupling_size_MHz": 1105, "highest_NQR_line_MHz": 235}, "C1": {"Vzz_1e21_V_per_m2": -1.02, "asymmetry": 0.47}, "C2": {"Vzz_1e21_V_per_m2": 0.71, "asymmetry": 0.49}, "S1": {"Vzz_1e21_V_per_m2": -3.5, "asymmetry": 0.93, "isotope": "33S", "quadrupole_coupling_size_MHz": 5.88, "highest_NQR_line_MHz": 3.33}, "S2": {"Vzz_1e21_V_per_m2": -3.36, "asymmetry": 0.84, "isotope": "33S", "quadrupole_coupling_size_MHz": 5.64, "highest_NQR_line_MHz": 3.14}}}, "ground_state": {"method": "r²SCAN", "program": "dft", "energy_above_hull_meV_per_atom": 92, "magnetic_order": "none"}, "notes_on_the_results": {"notes": ["At Ta, C1, C2, S1 and S2, a coarser mesh of k-points may change the gradient by up to a quarter, or by 0.04 × 10²¹ V/m² where it is small.", "Where the asymmetry is near 1, Vzz's sign and axis say little."]}, "run_times": {"this_property": ["r²SCAN single point with electric field gradients, 2 runs (24 atoms): 29 s (288 k-points) and 54 s (605 k-points) on 16 vCPUs (Intel Xeon)."]}}